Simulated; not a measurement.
{"formula": "FeSn(BO3)2", "space_group": "P-1", "property": "relaxed structure and formation energy", "method": {"name": "r²SCAN+U (U = 2.5 eV on Fe)", "program": "dft", "known_error": "On oxides and halides with a U in our tests, it missed measured formation enthalpies by 0.03 eV per atom and volumes by 1% on average. Its competing phases and elements may have used any of our builds. Put on one zero, their energies agreed within 0.13 meV per atom in nine of ten, but about one magnetic run in fifty ended in another state."}, "notes": ["A learned potential took the relaxation's first steps, and DFT finished it. No distortion of lower symmetry was looked for, except any that an order of spins or orbitals brings, so the crystal may be unstable against one.", "The values with spin–orbit coupling rest on a further run, with no atom moved and the spins started along c. All the others leave it out.", "The hull is built from a list of measured and predicted phases of these elements, in the same method. Most of those were relaxed by a learned potential and then loosely by DFT, which in a few left the potential's cell as it was.", "The energies of the metals with a U, and of O₂, F₂ and Cl₂, each have a shift that is fitted to measured formation enthalpies.", "A label such as O1 counts that element's sites, in the structure's order.", "The crystal's structure is within 0.1 Å of space group R-3.", "Our list of phases has no other structure of this formula, so none was compared.", "Its gap is called direct or indirect in the zone of the magnetic cell, which is twice as large as the crystal's primitive cell and folds its bands.", "In our tests on oxides, the gap in r²SCAN with a U missed measured ones by 0.5 eV on average, and was about as often too wide as too narrow.", "r²SCAN+U can choose the wrong magnetic order, or give one to a crystal that really has none.", "With a U, an order of the d orbitals can distort a crystal far more than it really does."], "caution": "Some of these results are doubtful; see the notes after them.", "values": {"formation_energy_eV_per_atom": -2.261, "energy_above_hull_meV_per_atom": 0, "band_gap_eV": 2.47, "gap_is_direct": true, "least_direct_gap_eV": 2.47, "density_g_per_cm3": 4.92, "volume_Å3_per_atom": 9.87, "magnetic_order": "antiferromagnetic", "kind_of_order_is_decided_in_this_method": true, "net_moment_μB_per_formula_unit": 0.0, "formation_energy_with_spin_orbit_eV_per_atom": -2.258, "band_gap_with_spin_orbit_eV": 2.47, "dimensions_of_bonding": 3, "is_polar": false, "nearest_neighbours_Å": {"B–O": 1.38, "Sn–O": 2.06, "Fe–O": 2.14}, "neighbours": {"Fe": "6 O (2 at 2.14, 2 at 2.17 and 2 at 2.18 Å) [FeO₆ octahedron, angles 87 to 93°]", "Sn": "6 O (2 at 2.06 and 4 at 2.07 Å) [SnO₆ octahedron]", "B": "3 O at 1.38 Å", "O1": "1 B at 1.38 Å, 1 Sn at 2.07 Å and 1 Fe at 2.14 Å", "O2": "1 B at 1.38 Å, 1 Sn at 2.07 Å and 1 Fe at 2.17 Å", "O3": "1 B at 1.38 Å, 1 Sn at 2.06 Å and 1 Fe at 2.18 Å"}, "shortest_distances_of_other_pairs_Å": {"Fe–Sn": 3.71}, "lowest_mixture_of_other_formulas": [{"formula": "Fe3B7O14", "space_group": "Cc", "share_of_atoms": 0.379, "formation_energy_eV_per_atom": -2.393, "structure_is_by_analogy": true}, {"formula": "Fe4B6O13", "space_group": "I-42m", "share_of_atoms": 0.303, "formation_energy_eV_per_atom": -2.291, "structure_is_by_analogy": true}, {"formula": "SnO2", "space_group": "P4_2/mnm", "share_of_atoms": 0.276, "formation_energy_eV_per_atom": -1.968, "structure_is_from": "the Materials Project"}, {"formula": "Sn3B4O9", "space_group": "P2_1/c", "share_of_atoms": 0.042, "formation_energy_eV_per_atom": -2.225, "structure_is_from": "OQMD"}], "energy_above_that_mixture_meV_per_atom": -24}, "structure": {"cell": {"a": 4.731, "b": 4.749, "c": 5.739, "alpha": 90.47, "beta": 113.99, "gamma": 119.7}, "sites": [["Fe", "1a", 0, 0, 0], ["Sn", "1g", 0, 0.5, 0.5], ["B", "2i", 0.4921, 0.2462, 0.7396], ["O", "2i", 0.2072, 0.9544, 0.742], ["O", "2i", 0.2133, 0.7464, 0.2599], ["O", "2i", 0.4835, 0.5314, 0.7401]], "relaxed_in": "r²SCAN+U (U = 2.5 eV on Fe)", "before_relaxation": {"source": "a calculated one, made by putting other elements into a structure from the Materials Project or the Crystallography Open Database and relaxing it with the learned potential PET-OMat", "space_group": "R-3", "cell": {"a": 4.798, "c": 15.386}, "sites": [["Fe", "3a", 0, 0, 0], ["Sn", "3b", 0, 0, 0.5], ["B", "6c", 0, 0, 0.2463], ["O", "18f", 0.0061, 0.292, 0.2469]]}}, "notes_on_the_results": {"notes": ["The lowest orders that were compared lie within 1 meV per magnetic atom of each other, so in this method the crystal would order only below about 10 K, if at all, unless other pairs of spins couple more strongly.", "The crystal's relaxation began in space group R-3 with 10 atoms in the primitive cell, and didn't keep that symmetry.", "Through its 6 O, Fe shares corners with 6 Sn and 6 B. Through its 6 O, Sn shares corners with 6 Fe and 6 B. Through its 3 O, B shares corners with 3 Fe and 3 Sn.", "The formation energy is relative to Fe's fitted energy, grey Sn, α-rhombohedral B and O₂'s fitted energy.", "The relaxed crystal is itself among the listed phases, one from Alexandria.", "Occupations of the d shells' natural orbitals, out of 1 for each spin, with U = 2.5 eV on Fe: Fe, majority 1.00 × 3, 0.99 × 2 and minority 0.99, 0.10, 0.08, 0.03, 0.02.", "The electrons with a U may settle in several states, and this is the lowest that a search found in this cell. The orbitals with a U have less symmetry than the starting structure, and the atoms were free to follow."]}, "run_times": {"relaxation_and_ground_state": ["r²SCAN+U single point (10 atoms, 100 k-points, spin-polarised): 10 s on 4 vCPUs (AMD EPYC 9R45).", "r²SCAN+U search for the lowest filling of the orbitals, 3 runs (spin-polarised, light settings): from 23 s (10 atoms, 3×3×3 k-mesh) to 44 s (10 atoms, 25 k-points) on 4 vCPUs, summing to 90 s.", "r²SCAN+U single point, 16 runs: from 9 s (10 atoms, 100 k-points, light settings) to 74 s (20 atoms, 216 k-points, spin-polarised) on 4 vCPUs, summing to 5.6 min.", "r²SCAN+U single point, 7 runs (20 atoms, spin-polarised, light settings): from 7 s to 13 s (both of those: 48 k-points) on 16 vCPUs (AMD EPYC), summing to 69 s.", "r²SCAN+U relaxation (10 atoms, 100 k-points, spin-polarised, 7 steps): 11 s on 16 vCPUs (AMD EPYC).", "r²SCAN+U relaxation, 2 runs (10 atoms, 100 k-points, spin-polarised): 1.8 min (9 steps) and 3.9 min (7 steps) on 4 vCPUs.", "r²SCAN+U relaxation (10 atoms, 432 k-points, spin-polarised, 2 steps): 5 s on one H100 GPU.", "r²SCAN+U single point with band energies, 2 runs (20 atoms, spin-polarised): 10 s (36 k-points, bands at 12 k-points) and 32 s (216 k-points, bands at 187 k-points) on 16 vCPUs (AMD EPYC).", "r²SCAN+U single point with band energies (20 atoms, 216 k-points, bands at 14 k-points, spin-polarised): 53 s on 4 vCPUs (Intel Xeon 6975P-C).", "r²SCAN+U+SOC single point with band energies (20 atoms, 36 k-points, bands at 12 k-points): 89 s on 16 vCPUs (Intel Xeon).", "Together these used 1.9 vCPU-hours and 5 s of an H100."]}}